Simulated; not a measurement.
{"fragment": "MoOCl", "formula": "MoOCl", "covered_by": "O*, 16 in the cell, or 11.8 a nm²", "face": "Mo₃Si(110)", "about": "Part of a network of reactions for the thermal atomic layer deposition of Mo3Si on itself. The slab was cut from the crystal at rev-vdW-DF2's lattice (a = 4.891 Å), and is 6.7 Å thick, with its lowest 44% of atoms held and Si outermost. In rev-vdW-DF2 it had the lowest surface energy of 15 endings of 5 low-index faces that aren't polar, each in its smallest cell, at chemical potentials midway between those of the film's equilibria with its two neighbouring solids. In rev-vdW-DF2's tests of this slab with Cl, CO and an adatom, a finer k-mesh than the energies' moved an energy of adsorption by up to 0.008 eV (0.5%), a wider cell (where the site was the same) by 0.005 eV (0.3%), and more held layers by 0.05 eV (3.1%), where the percentages are of those energies' mean size.", "method": "Plane-wave PAW DFT in our DFT code. rev-vdW-DF2 made the structures and vibrations, from starts that learned potentials proposed, and r²SCAN+rVV10, optB88-vdW and RPBE are single points on those structures. optB88-vdW is close kin to rev-vdW-DF2, so their agreement shows little. RPBE has no dispersion, so it binds large fragments too weakly, to the slab and to each other. A star marks what is adsorbed. Energies are electronic, with no zero-point energy unless they say so. PET-MAD ran with D3 dispersion. The slab is Mo48Si24, with its lowest 32 atoms held, in a cell of 1.35 nm² by 22.5 Å, with a dipole correction. Its k-mesh is 2×2 shifted for structures and 3×3 shifted for energies, which are extrapolated from a Gaussian smearing of 0.2 eV. Each energy had a search for lower electronic states. rev-vdW-DF2's also tested for a magnet, and the other methods have spin only where it found one. In a bond or a structure the slab's atoms are marked (s) and the layer's (l), and z is from the slab's highest atom under the layer alone. Atoms count as bonded within 1.22 times the sum of their covalent radii plus 0.1 Å, and hollows of different stacking aren't told apart. Wavenumbers are with the slab held still, so by the reduced mass the stretch of a bond to one of its atoms is too low, by up to about half where that atom is much the lighter. The layer is held still too, so the stretch of a heavy atom's bond to one of its light atoms can be several times too low. The layer's copies are spectators, and whatever the equation names is added to them. Every structure has that same count, which stay whole on the slab but are arranged anew, and its energy is taken against the layer alone, as its own search arranged it, which needn't be the lowest way. What is added can squeeze the spectators into the rest of a small cell, which can cost more than on a wide face at this coverage. Only a metal atom that is added, bare or in a complex, may bond to spectators, and not if one of its ligands is their like. Any other bond to one counts as another species, and so as another step. Whether such a layer would form, or last at a process's temperature, isn't tested here.", "the_layer_alone_in_rev-vdW-DF2": {"copies_by_their_bonds": {"O to 2 Mo and 1 Si": 14, "O to 2 Si": 2}, "it_rebuilds_the_face": "It moves atoms of the slab by up to about 1.1 Å."}, "known_errors": ["Against 9 binding energies of H, O and small molecules on Ru, Rh and Ir, derived from measurements, the mean absolute error was 0.33 eV (29% of the mean size) in rev-vdW-DF2, 0.49 (43%) in r²SCAN+rVV10, 0.33 (29%) in optB88-vdW and 0.29 (25%) in RPBE. In rev-vdW-DF2, all of them were too strong. RPBE's error is mostly that of NH₃ and two alkanes, which it binds too weakly or not at all. In rev-vdW-DF2, 7 differences between them of over 0.2 eV (0.61 on average) were 25% off, and 100% had the right sign. So rev-vdW-DF2 missed our pass mark (0.2 eV and 25%, with differences under 50% off and 85% right in sign). Trends between faces are barely tested. No measured case had a halogen, a precursor or a large ligand, or was on Mo or a compound.", "In all 26 whole reactions that were checked against tabulated enthalpies (of metal halides, carbonyls and RuO₄), all four methods put the way from the gaseous precursor to the film too far uphill, by a mean 1.6 to 1.9 eV a molecule (47% to 57% of the mean size). Their spread doesn't show this error, and how it's shared among the steps is unknown.", "That check is of clean faces. Among spectators only two values were checked, water's binding among O on Ru and CO's barrier to burning among O on Rh (with 0.44 of a layer, against the measured 0.5), and the mean absolute error was 0.18 eV (20% of the mean size) in rev-vdW-DF2, 0.33 (37%) in r²SCAN+rVV10, 0.18 (21%) in optB88-vdW and 0.27 (30%) in RPBE. These are too few for a pass.", "A lower arrangement may exist. A fragment that is no step's reactant has seldom had such a start.", "Of 161 random states and tops on covered faces, a search twice as long from another seed found one lower by over 0.1 eV for 29 (18%), by 1.12 eV at most, and only a higher one for 25. It found one for 1 of the 2 that had none.", "In 14 random cases with no spin in the narrower cells, VASP's r²SCAN+rVV10 gave the saddles' heights over their two ends within 0.008 eV of this program's on average (1.0% of their mean size), and 0.04 eV at worst."], "search": "The learned potential PET-MAD relaxed 120 starts, and then 64 changes to the lowest. Some were set aside, as it bonded to a spectator (63 starts). Another learned potential relaxed the lowest again. DFT relaxed 5 of the proposed structures.", "reaction": "MoOCl(g) → MoOCl*", "its_energy_eV": {"covered": {"rev-vdW-DF2": -4.85, "r²SCAN+rVV10": -4.98, "optB88-vdW": -4.82, "RPBE": -3.37, "range": "1.61 eV, 36% of their mean size (0.16 eV without RPBE)", "signs": "agree"}, "clean": {"rev-vdW-DF2": -5.2, "r²SCAN+rVV10": -5.09, "optB88-vdW": -5.09, "RPBE": -3.94}}, "rise_from_the_clean_face_eV": {"rev-vdW-DF2": 0.36, "r²SCAN+rVV10": 0.12, "optB88-vdW": 0.27, "RPBE": 0.56, "range": "0.44 eV, 134% of their mean size (0.24 eV without RPBE)", "signs": "agree"}, "in_rev-vdW-DF2": {"bonded": "Mo to 3 Mo and 3 Si; O to 1 Si", "bonded_on_the_clean_face": "Mo to 3 Mo and 2 Si; O to 1 Mo and 1 Si", "bonds_to_the_slab_Å": {"Mo1–Si(s)": [2.37, 2.55, 2.75], "Mo1–Mo(s)": [2.9, 2.95, 3.15], "O3–Si(s)": [1.66]}, "own_bonds_Å": {"Mo1–Cl2": 2.25, "Mo1–O3": 1.91}, "bader_charge_e": -0.72, "bader_charges_e": {"Mo1": 0.96, "Cl2": -0.42, "O3": -1.27}, "work_function_eV": {"the_layer_alone": 5.89, "with_it": 6.01}, "to_the_nearest_spectators_Å": ["O3–O(l) 2.83", "Cl2–O(l) 3.21", "O3–O(l) 3.34"], "structure_Å": "Mo1 0.00 0.00 0.62; Cl2 -0.91 1.24 2.27; O3 1.14 -1.35 1.34; Mo(s) -0.56 0.69 -2.19; Mo(s) 1.43 -0.73 -2.09; Mo(s) -1.05 -2.08 -1.12; Si(s) 1.44 1.51 -0.50; Si(s) -2.31 0.08 -0.46; Si(s) 1.33 -2.34 0.03; O(l) 2.70 -3.23 -0.09; O(l) -1.97 3.02 -0.19; O(l) 4.17 -1.18 -0.07"}, "notes_on_the_results": {"doubts": ["MoOCl*, with the layer, moves an atom of the slab by about 1.11 Å, so it doesn't simply lie on the face as that was cut."]}, "run_times": ["a search for a fragment's layers with the learned potential PET-MAD (104 atoms): 3,660 s on 16 vCPUs (AMD EPYC).", "anneals by molecular dynamics, and relaxations with a learned potential, and not DFT (88 atoms): 90 s on one shared H100.", "relaxations with a learned potential, and not DFT, 2 runs (88 to 91 atoms): 2 s each on one shared H100.", "rev-vdW-DF2 relaxation of a slab in our DFT code, 10 runs (88 to 91 atoms): 62 to 295 s each on 16 vCPUs (AMD EPYC, Intel Xeon).", "rev-vdW-DF2 single point on a slab in our DFT code, with a search for lower electronic states, 3 runs (88 to 91 atoms): 33 to 809 s each on 16 vCPUs (AMD EPYC, Intel Xeon).", "a search for a fragment's poses with the learned potential PET-MAD (75 atoms): 342 s on 16 vCPUs (AMD EPYC).", "a search for a fragment's poses among spectators with the learned potential PET-MAD (91 atoms): 861 s on 16 vCPUs (Intel Xeon).", "r²SCAN+rVV10 single point on a slab in our DFT code, with a search for lower electronic states, 2 runs (88 to 91 atoms): 220 to 414 s each on 16 vCPUs (AMD EPYC, Intel Xeon).", "optB88-vdW single point on a slab in our DFT code, with a search for lower electronic states, 2 runs (88 to 91 atoms): 63 to 136 s each on 16 vCPUs (AMD EPYC, Intel Xeon).", "RPBE single point on a slab in our DFT code, with a search for lower electronic states, 2 runs (88 to 91 atoms): 64 to 207 s each on 16 vCPUs (AMD EPYC, Intel Xeon).", "rev-vdW-DF2 force constants of an adsorbate by finite differences in our DFT code (91 atoms): 337 s on 16 vCPUs (AMD EPYC)."]}